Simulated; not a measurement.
{"formula": "YCr6S8", "space_group": "R-3", "property": "electric field gradients and quadrupole couplings", "method": {"name": "r²SCAN", "program": "dft", "known_error": "In our tests on 74 crystals, none a known magnet or with a U, 83 quadrupole couplings lay typically 10% from the measured ones, but small ones can be far off, and in four salts with nearly degenerate d orbitals Fe's Mössbauer splittings were mostly 1.6 to 3 times too large."}, "notes": ["The gradients are for atoms at rest. Vzz is the tensor's principal value of largest size. A coupling is the size of eQVzz/h, for the isotope's tabulated quadrupole moment Q (Stone, IAEA, INDC(NDS)-0833, 2021). A site's number counts its element's sites in the structure's order.", "The remaining notes are on the crystal's structure and ground state.", "r²SCAN can give a metal moments that are too large, or that the real one lacks, and can choose the wrong order.", "r²SCAN's large moments on Cr made several metals' volumes over 5% too large in our tests.", "r²SCAN puts the magnetic metals Cr, Fe and Co too low in energy beside many of their compounds, so this crystal's energy above the hull may be too high."], "caution": "Some of these results are doubtful; see the notes after them.", "structure": {"cell": {"a": 9.122, "c": 11.152}, "sites": [["Y", "3a", 0, 0, 0], ["Cr", "18f", 0.0236, 0.1942, 0.3919], ["S", "6c", 0, 0, 0.2446], ["S", "18f", 0.0102, 0.3912, 0.2512]], "relaxed_in": "r²SCAN", "starting_structure": "a guess, made by putting other elements into another crystal's structure, and relaxing or resizing it with learned potentials"}, "values": {"sites": {"Y": {"Vzz_1e21_V_per_m2": -10.3, "asymmetry": 0.11}, "Cr": {"Vzz_1e21_V_per_m2": -2.82, "asymmetry": 0.14, "isotope": "53Cr", "quadrupole_coupling_size_MHz": 10.2, "highest_NQR_line_MHz": 5.12}, "S1": {"Vzz_1e21_V_per_m2": 2.24, "asymmetry": 0.47, "Vzz_axis": "along c", "isotope": "33S", "quadrupole_coupling_size_MHz": 3.76, "highest_NQR_line_MHz": 1.95}, "S2": {"Vzz_1e21_V_per_m2": -3.6, "asymmetry": 0.58, "isotope": "33S", "quadrupole_coupling_size_MHz": 6.04, "highest_NQR_line_MHz": 3.18}}}, "ground_state": {"method": "r²SCAN", "program": "dft", "energy_above_hull_meV_per_atom": 79, "magnetic_order": "antiferromagnetic"}, "notes_on_the_results": {"notes": ["By Löwdin's projections, S1's p orbital along the axis of Vzz holds 1.56 electrons, and the two across it 1.59 each on average; S2's p orbital along the axis of Vzz holds 1.63 electrons, and the two across it 1.56 each on average. These counts move charge from anions to cations, so they compare only between sites with like neighbours, and to about 0.03 electron. In our tests an imbalance of under 0.2 electron followed the gradient poorly.", "At Y and Cr, a coarser mesh of k-points may change the gradient by up to a quarter, or by 0.04 × 10²¹ V/m² where it is small.", "The gradients are those of the magnetic state, whose order, uneven filling of the orbitals or slight distortion can give a site a gradient or an asymmetry that the structure's symmetry forbids. Where it makes a site's atoms differ, the largest is given. Vzz runs from −3.60 to −2.52 at S2 and from −2.82 to −2.22 at Cr. An NQR line leaves out the hyperfine field of that order, which would split it.", "The remaining notes are on the crystal's structure and ground state.", "A non-collinear magnetic order, of which none was calculated, is likely to be lower.", "In its magnetic order, a distortion strains the crystal by up to 1.3% and shifts atoms by up to 0.07 Å, which is averaged out in the structure that is given.", "The ground state's bands, in r²SCAN, touch or overlap only slightly, and that functional can close a real gap."]}, "run_times": {"this_property": ["r²SCAN single point with electric field gradients, 2 runs (30 atoms, spin-polarised): 63 s (5×5×5 k-mesh) and 2.4 min (6×6×6 k-mesh) on 16 vCPUs (AMD EPYC).", "r²SCAN single point (30 atoms, 6×6×6 k-mesh, spin-polarised): 2.8 min on 16 vCPUs (AMD EPYC).", "Together these used 99 vCPU-minutes."]}}